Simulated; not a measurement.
{"material": "amorphous LuPO₄ on 4H-SiC", "family": "amorphous insulators on GaN and silicon carbide", "design": {"channel": "4H-SiC", "host": "Lu", "guest": "P", "share": 0.5, "nitrogen": 0}, "what": "one cell of amorphous LuPO₄", "formula": "Lu18O72P18", "method": "Quenched from the melt with the learned potential PET-MAD, which also gave the vibrations, and relaxed with its cell in r²SCAN (our DFT code). The gap with vibrations is from one snapshot, so its difference from the gap at rest is noisy. A gap is at Γ. It passes over one filled level for every 20 anions, and up to as many empty ones that are spread over fewer than ten atoms. The optical permittivity is from r²SCAN in VASP.", "check_against_measurements": {"summary": "Barriers for holes were compared with 18 photoemission values from three groups, mostly of simple oxides on GaN. A change of insulator within one group's values was 0.63 eV off, against 1.03 eV for predicting no change, but among the metal oxides alone it was hardly better than predicting no change. Barriers for electrons failed the same check (1.6 eV off, no better than no change), and oxynitrides, the interface's own dipole and the other properties are unchecked.", "properties": {"barrier for holes": {"bar": "missed, with an error in a change of 0.63 eV, where 0.5 was allowed and predicting no change gives 1.03", "least_change_taken_as_resolved": "0.65 eV"}}, "failed": {"barrier for electrons": "an error in a change of 1.63 eV, against a bar of 0.50 and 1.60 for predicting no change"}}, "known_limit": "Against 12 measured cases on GaN and SiC, ten of this method's conduction edges were within about 0.8 eV, as often high as low. MgO's was about 3 eV too low, and that of an oxide of Al and Ti 1.5 eV too high. So a change in the barrier for electrons between insulators was no better than predicting none.", "caveats": ["By our own rule, a cell is partly crystallised if its cations' strongest Bragg peak is over half a perfect crystal's. Glassy ones have 0.15 to 0.4 of it, and some lie between.", "The hybrid's gaps of these glasses can miss those of real films by about 2 eV either way. Silica's is 9.9 eV against a measured 8.9 (Afanas'ev and Stesmans, 2000), and MgO's barriers on GaN are 2.3 eV for holes and 0.1 for electrons, against a measured 1.2 and 2.8 (Supardan and colleagues, 2019)."], "quench_ps": 14.7, "partly_crystallised": false, "density_g_cm3": 5.141, "optical_permittivity_zz": 2.585, "gap_ev": {"r2scan": 5.04, "hse06": 6.222, "dielectric_dependent_pbe0": 8.318, "dielectric_dependent_pbe0_with_vibrations": 7.934}, "cations": {"Lu": {"anions_around": 6.556, "median_bond_angstrom": 2.263}, "P": {"anions_around": 4.0, "median_bond_angstrom": 1.536}}, "largest_force_left_ev_angstrom": 0.036, "structure_from_learned_potential": {"lattice_angstrom": [[11.653, 0.0, 0.0], [0.0, 11.653, 0.0], [0.0, 0.0, 11.653]], "sites_fractional": [["O", 0.1424, 0.1415, 0.2079], ["O", 0.7402, 0.7867, 0.4137], ["O", 0.7141, 0.7512, 0.198], ["O", 0.583, 0.7936, 0.8681], ["O", 0.578, 0.1077, 0.5304], ["O", 0.9275, 0.0462, 0.5078], ["P", 0.6417, 0.1853, 0.4486], ["P", 0.2609, 0.7444, 0.0352], ["P", 0.2753, 0.5538, 0.8827], ["O", 0.3452, 0.0694, 0.3367], ["P", 0.551, 0.4472, 0.1039], ["O", 0.8628, 0.7571, 0.8573], ["O", 0.9699, 0.4889, 0.0943], ["P", 0.7813, 0.4947, 0.9017], ["P", 0.6068, 0.9194, 0.8554], ["O", 0.0051, 0.6181, 0.2784], ["Lu", 0.5431, 0.6335, 0.9427], ["O", 0.3933, 0.7371, 0.0414], ["O", 0.2104, 0.8563, 0.9989], ["O", 0.393, 0.5976, 0.8517], ["Lu", 0.7204, 0.4381, 0.6228], ["Lu", 0.1149, 0.7643, 0.2919], ["Lu", 0.2252, 0.3935, 0.6558], ["O", 0.572, 0.6681, 0.3428], ["O", 0.9414, 0.2723, 0.2944], ["O", 0.5689, 0.0504, 0.1702], ["Lu", 0.8668, 0.6308, 0.1507], ["O", 0.5396, 0.2486, 0.7387], ["O", 0.0969, 0.3117, 0.104], ["O", 0.539, 0.4405, 0.9697], ["Lu", 0.918, 0.6701, 0.451], ["O", 0.182, 0.87, 0.6304], ["O", 0.2246, 0.9187, 0.2276], ["O", 0.2964, 0.6425, 0.3532], ["P", 0.8057, 0.2414, 0.9557], ["O", 0.6071, 0.9753, 0.9777], ["Lu", 0.0557, 0.407, 0.9511], ["O", 0.5271, 0.1764, 0.0082], ["O", 0.9624, 0.7989, 0.1299], ["Lu", 0.9246, 0.645, 0.7179], ["O", 0.8402, 0.9179, 0.9981], ["O", 0.3828, 0.939, 0.5861], ["O", 0.1494, 0.2933, 0.8069], ["P", 0.695, 0.7027, 0.3192], ["P", 0.8544, 0.8853, 0.8662], ["Lu", 0.4261, 0.6969, 0.2374], ["Lu", 0.22, 0.0267, 0.0675], ["O", 0.6656, 0.4137, 0.1544], ["O", 0.2203, 0.6949, 0.149], ["O", 0.3806, 0.2808, 0.5985], ["P", 0.2522, 0.636, 0.477], ["O", 0.757, 0.37, 0.9446], ["Lu", 0.3996, 0.3031, 0.9473], ["P", 0.9981, 0.4173, 0.558], ["O", 0.5377, 0.4342, 0.6227], ["O", 0.9714, 0.8348, 0.3727], ["O", 0.3851, 0.3913, 0.7739], ["O", 0.0892, 0.3233, 0.5406], ["O", 0.7759, 0.2045, 0.0814], ["O", 0.1928, 0.5268, 0.7863], ["O", 0.9507, 0.7823, 0.6122], ["O", 0.7629, 0.1691, 0.8623], ["P", 0.1993, 0.2571, 0.1757], ["Lu", 0.8328, 0.9437, 0.3836], ["O", 0.2936, 0.2242, 0.0899], ["O", 0.275, 0.5243, 0.535], ["O", 0.7396, 0.1178, 0.3824], ["O", 0.2105, 0.6596, 0.9404], ["O", 0.2685, 0.4538, 0.9701], ["O", 0.1469, 0.1139, 0.9242], ["O", 0.2145, 0.3444, 0.2701], ["Lu", 0.9599, 0.1753, 0.1426], ["P", 0.9259, 0.9212, 0.1055], ["O", 0.9377, 0.2587, 0.9643], ["O", 0.5211, 0.575, 0.1246], ["O", 0.7474, 0.581, 0.9943], ["O", 0.5678, 0.244, 0.3597], ["O", 0.5348, 0.9854, 0.7744], ["O", 0.7364, 0.9298, 0.8152], ["O", 0.7151, 0.2773, 0.5132], ["P", 0.3187, 0.9482, 0.3178], ["O", 0.7817, 0.6001, 0.3249], ["O", 0.8623, 0.9868, 0.2007], ["Lu", 0.4472, 0.099, 0.6587], ["O", 0.8152, 0.5847, 0.5908], ["P", 0.5186, 0.0509, 0.0514], ["O", 0.4643, 0.3574, 0.145], ["O", 0.7042, 0.5161, 0.7977], ["O", 0.1339, 0.0999, 0.7059], ["O", 0.2432, 0.8918, 0.4273], ["O", 0.9081, 0.5007, 0.8629], ["P", 0.4672, 0.3419, 0.681], ["Lu", 0.8922, 0.2172, 0.4616], ["P", 0.2847, 0.8637, 0.5549], ["Lu", 0.0386, 0.4344, 0.2606], ["O", 0.9466, 0.9524, 0.8087], ["Lu", 0.0196, 0.9526, 0.6377], ["O", 0.0232, 0.0009, 0.0733], ["O", 0.0408, 0.507, 0.6428], ["O", 0.9694, 0.4701, 0.4407], ["O", 0.4009, 0.0019, 0.0355], ["O", 0.8917, 0.3521, 0.6043], ["O", 0.3194, 0.1609, 0.8066], ["Lu", 0.6121, 0.2316, 0.1865], ["O", 0.128, 0.6756, 0.4698], ["P", 0.1842, 0.1618, 0.8089], ["O", 0.3242, 0.7331, 0.5468], ["O", 0.4178, 0.8645, 0.3008]]}, "structure_after_r2scan": {"lattice_angstrom": [[12.215, 0.227, -0.033], [0.227, 11.686, -0.163], [-0.033, -0.163, 11.001]], "sites_fractional": [["O", 0.1431, 0.1635, 0.2077], ["O", 0.74, 0.8099, 0.4101], ["O", 0.7781, 0.8283, 0.1931], ["O", 0.5852, 0.7682, 0.8448], ["O", 0.5908, 0.0967, 0.5188], ["O", 0.9128, 0.06, 0.5001], ["P", 0.6432, 0.1849, 0.4438], ["P", 0.2741, 0.7443, 0.0464], ["P", 0.28, 0.5391, 0.8969], ["O", 0.3416, 0.0494, 0.4322], ["P", 0.5575, 0.437, 0.11], ["O", 0.8564, 0.758, 0.8971], ["O", 0.9897, 0.5126, 0.0821], ["P", 0.7707, 0.4961, 0.9105], ["P", 0.5971, 0.8963, 0.8449], ["O", 0.993, 0.6494, 0.2747], ["Lu", 0.5247, 0.6212, 0.9336], ["O", 0.4005, 0.7299, 0.0393], ["O", 0.2258, 0.8567, 0.009], ["O", 0.3791, 0.5878, 0.8366], ["Lu", 0.7098, 0.4376, 0.6183], ["Lu", 0.1078, 0.7823, 0.302], ["Lu", 0.2345, 0.3513, 0.6488], ["O", 0.5926, 0.7555, 0.256], ["O", 0.9446, 0.3028, 0.2897], ["O", 0.5863, 0.0334, 0.1848], ["Lu", 0.8886, 0.6649, 0.1162], ["O", 0.5019, 0.2053, 0.7599], ["O", 0.104, 0.3169, 0.0742], ["O", 0.5452, 0.4328, 0.9666], ["Lu", 0.8874, 0.6824, 0.4443], ["O", 0.1512, 0.8328, 0.6581], ["O", 0.2216, 0.9525, 0.2612], ["O", 0.3806, 0.599, 0.395], ["P", 0.81, 0.2426, 0.9355], ["O", 0.5818, 0.9382, 0.9815], ["Lu", 0.0466, 0.4137, 0.9186], ["O", 0.53, 0.151, 0.0152], ["O", 0.9983, 0.8311, 0.1218], ["Lu", 0.8709, 0.6431, 0.7253], ["O", 0.8535, 0.9476, 0.0049], ["O", 0.3451, 0.9114, 0.6406], ["O", 0.1298, 0.2725, 0.7949], ["P", 0.7127, 0.757, 0.2814], ["P", 0.8438, 0.8863, 0.8746], ["Lu", 0.4318, 0.6958, 0.2486], ["Lu", 0.2298, 0.0344, 0.0704], ["O", 0.6681, 0.4004, 0.1604], ["O", 0.2492, 0.714, 0.1785], ["O", 0.404, 0.2769, 0.5761], ["P", 0.2822, 0.6069, 0.479], ["O", 0.7483, 0.3679, 0.9305], ["Lu", 0.4133, 0.2948, 0.9622], ["P", 0.9887, 0.4378, 0.5683], ["O", 0.5498, 0.4006, 0.6711], ["O", 0.9753, 0.8516, 0.4078], ["O", 0.3734, 0.366, 0.7797], ["O", 0.0771, 0.344, 0.5448], ["O", 0.7866, 0.2001, 0.0659], ["O", 0.1885, 0.4938, 0.8158], ["O", 0.9212, 0.7663, 0.6169], ["O", 0.7754, 0.174, 0.8305], ["P", 0.1955, 0.2742, 0.1653], ["Lu", 0.8352, 0.959, 0.3623], ["O", 0.2963, 0.2294, 0.0941], ["O", 0.2692, 0.5029, 0.553], ["O", 0.7384, 0.1335, 0.3539], ["O", 0.219, 0.6503, 0.9619], ["O", 0.308, 0.4555, 0.9965], ["O", 0.2198, 0.0995, 0.8902], ["O", 0.203, 0.3696, 0.2602], ["Lu", 0.9698, 0.2005, 0.1326], ["P", 0.9583, 0.9517, 0.0922], ["O", 0.9327, 0.2717, 0.9477], ["O", 0.5208, 0.562, 0.1377], ["O", 0.7427, 0.5764, 0.0164], ["O", 0.5669, 0.2506, 0.3606], ["O", 0.535, 0.9651, 0.756], ["O", 0.7254, 0.9172, 0.8272], ["O", 0.7145, 0.2699, 0.5199], ["P", 0.305, 0.944, 0.366], ["O", 0.7727, 0.6375, 0.2769], ["O", 0.9159, 0.0244, 0.2028], ["Lu", 0.4304, 0.0749, 0.6172], ["O", 0.7809, 0.5882, 0.5724], ["P", 0.5199, 0.0308, 0.069], ["O", 0.48, 0.3434, 0.1465], ["O", 0.701, 0.5344, 0.8005], ["O", 0.0825, 0.0727, 0.7132], ["O", 0.2229, 0.876, 0.4586], ["O", 0.8898, 0.5021, 0.8685], ["P", 0.4644, 0.3132, 0.6929], ["Lu", 0.8877, 0.2289, 0.4561], ["P", 0.2581, 0.8356, 0.5945], ["Lu", 0.0397, 0.4634, 0.2625], ["O", 0.9225, 0.9365, 0.7925], ["Lu", 0.9985, 0.9311, 0.614], ["O", 0.0421, 0.0257, 0.0357], ["O", 0.0082, 0.5194, 0.6752], ["O", 0.9718, 0.5048, 0.4503], ["O", 0.4032, 0.997, 0.0771], ["O", 0.8829, 0.3702, 0.5942], ["O", 0.2648, 0.1576, 0.6796], ["Lu", 0.6324, 0.2161, 0.1827], ["O", 0.1775, 0.6439, 0.4123], ["P", 0.1697, 0.1433, 0.7717], ["O", 0.3099, 0.7109, 0.575], ["O", 0.396, 0.8572, 0.3369]]}, "run_times": ["r²SCAN and HSE06 on the channel's crystal in our DFT code (8 atoms): 8 s on 16 vCPUs (Intel Xeon).", "melt, quench and vibrations of the glass with PET-MAD, 6 runs (108 atoms): 1,271 to 2,222 s each on 4 vCPUs (AMD EPYC, Intel Xeon).", "r²SCAN relaxation of the glass in our DFT code, 6 runs (108 atoms): 441 to 1,152 s each on 16 vCPUs (AMD EPYC, Intel Xeon).", "levels of the glass in our DFT code, once with HSE06 and twice with dielectric-dependent PBE0, 6 runs (108 atoms): 359 to 1,493 s each on 16 vCPUs (AMD EPYC, Intel Xeon).", "melt and quench of the insulator on the channel with PET-MAD, 10 runs (276 atoms): 870 to 1,468 s each on 16 vCPUs (AMD EPYC, Intel Xeon).", "r²SCAN relaxation of the stack in our DFT code, 10 runs (372 atoms): 247 to 633 s each on 16 vCPUs (AMD EPYC, Intel Xeon)."]}